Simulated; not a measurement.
{"formula": "Rb2Ge3Br8", "space_group": "C2/m", "property": "effective masses", "method": {"name": "r²SCAN+rVV10 without spin–orbit coupling or phonons, as the bare bands' conductivity masses, averaged over each edge's carriers at 300 K", "program": "The DFT code and BoltzTraP2 26.3.1", "known_error": "We have no test on bands as narrow as its holes', whose masses depend strongly on the functional, and whose real carriers often hop as small polarons, while in our tests the electrons' masses of 12 semiconductors were 8% off HSE06's."}, "notes": ["A carrier's mass is the harmonic mean over directions.", "The distance to the next band is the least at one k-point, among the states within 0.1 eV of the edge.", "Coordinates of k are in the reciprocal axes of the conventional cell.", "The remaining notes are on the crystal's structure and ground state.", "The gap of a halide in r²SCAN+rVV10 is typically 25 to 35% too narrow, by our tests."], "values": {"electron_mass_mₑ": 0.61, "electron_masses_by_direction_mₑ": {"along b": 0.36, "along c": 0.59, "normal to the bc plane": 2.2}, "electron_density_of_states_mass_mₑ": 0.72, "effective_density_of_conduction_states_at_300_K_per_cm3": 1.5e+19, "conduction_bottom_at": "zone-boundary point k = (1, 0, 0)", "distance_to_the_next_conduction_band_eV": 0.75, "hole_mass_mₑ": 4.8, "hole_masses_by_direction_mₑ": {"along b": 2.3, "at 9° from the normal to the ab plane": 8.7, "at 9° from a": 15}, "hole_density_of_states_mass_mₑ": 9.1, "effective_density_of_valence_states_at_300_K_per_cm3": 6.9e+20, "valence_top_at": "near k = (0.01, 0.53, 0.01)", "distance_to_the_next_valence_band_eV": 0.0}, "structure": {"cell": {"a": 16.264, "b": 8.059, "c": 7.222, "beta": 106.8}, "sites": [["Rb", "4i", 0.258, 0, 0.8214], ["Ge", "2a", 0, 0, 0], ["Ge", "4h", 0, 0.257, 0.5], ["Br", "4i", 0.1099, 0, 0.3823], ["Br", "4i", 0.3962, 0, 0.555], ["Br", "8j", 0.0982, 0.2445, 0.8881]], "relaxed_in": "r²SCAN+rVV10", "starting_structure": "a calculated one from the Alexandria database"}, "ground_state": {"method": "r²SCAN+rVV10", "program": "dft", "energy_above_hull_meV_per_atom": 61, "magnetic_order": "none"}, "run_times": {"this_property": ["r²SCAN+rVV10 single point with band energies, 5 runs (13 atoms, 24 k-points): from 7 s (bands at 37 k-points) to 33 s (bands at 320 k-points) on 16 vCPUs, summing to 96 s.", "r²SCAN+rVV10 single point with band energies (13 atoms, 24 k-points, bands at 1 k-point): 9 s on 4 vCPUs (Intel Xeon).", "BoltzTraP2, band interpolation and Boltzmann transport (13 atoms, 4 bands, 530 irreducible k-points): 4 s on 4 vCPUs (AMD EPYC).", "Together these used 26 vCPU-minutes."]}}